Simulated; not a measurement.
{"formula": "MnH2Cl2", "space_group": "C2/m", "property": "magnetocrystalline anisotropy and orbital moments", "method": {"name": "r²SCAN with spin–orbit coupling, in the projected form, by second variation", "program": "dft", "known_error": "On insulators with first-row d³ or high-spin d⁵ ions in our tests, it missed the measured anisotropy by up to 0.35 meV per magnetic atom. On eight of those in the DFT code, second variation missed by up to 0.13 meV, which was half of that crystal's measured value, and gave the wrong sign for one with a tiny anisotropy. r²SCAN has no unique form for spins that can tilt. On 60 random magnets with small cells, in the DFT code but with older PAW data and coarser k-meshes, the spin–orbit part in its multicollinear form, which we trust less, differed from the projected form's by a median of 21%, and had the other sign for 6. In the projected form, second variation came within 10% of self-consistent runs for 56 of the 58 of those that had both."}, "notes": ["These values belong to the calculated collinear order, which may well not be the real one, and another order would have others.", "The anisotropy is for 0 K, and includes the dipolar energy. We haven't tested the orbital moments against measurements.", "The remaining notes are on the crystal's structure and ground state.", "In our tests on five chlorides and bromides, the gap in r²SCAN with a U was up to 1.5 eV too narrow.", "r²SCAN+U+rVV10 can choose the wrong magnetic order, or give one to a crystal that really has none."], "caution": "Some of these results are doubtful; see the notes after them.", "structure": {"cell": {"a": 6.384, "b": 3.688, "c": 8.172, "beta": 90.67}, "sites": [["Mn", "2a", 0, 0, 0], ["H", "4i", 0.0561, 0, 0.513], ["Cl", "4i", 0.3309, 0, 0.8294]], "relaxed_in": "r²SCAN+U+rVV10 (U = 1.7 eV on Mn)", "starting_structure": "a calculated one from the Alexandria database"}, "values": {"anisotropy_constant_MJ_per_m3": 0.0, "anisotropy_energy_meV_per_magnetic_atom": 0.0, "hard_axis": "[0.01 0 1]", "direction_is_clear_of_the_known_error": false, "spin_magnetisation_T": 0.61, "orbital_moments_μB": {"spins along b": {"Mn": 0.004}, "spins along a": {"Mn": 0.004}}}, "ground_state": {"method": "r²SCAN+U+rVV10", "program": "dft", "energy_above_hull_meV_per_atom": 8, "magnetic_order": "ferromagnetic", "kind_of_order_is_decided_in_this_method": false}, "notes_on_the_results": {"notes": ["Spin–orbit coupling is added to the collinear state by second variation. In r²SCAN the spin moments within atomic spheres are Mn 4.47, Cl 0.10 μB. This calculation leaves out the U, so its moments and gap differ from the ground state's. Without spin–orbit coupling, and on a rough k-mesh, the gap is about 2.9 eV.", "The easiest direction comes out as b. Spins along a cost 0.0000 meV per magnetic atom more, and along [0.01 0 1], the hardest, 0.1093. The barrier between the first two is K = 0.0000 MJ/m³, to within about 0.0001 from the k-points and their smearing. K is too near its error, so which direction is easier isn't settled.", "In meV per magnetic atom, the energy along a less that along b is made of +0.0001 from spin–orbit coupling in second variation and −0.0001 from the dipolar fields between the atoms (without a sample's shape). Half the change in each element's spin–orbit energy is Mn +0.0000, H +0.0000, Cl +0.0001. That splits what two elements cause together equally between them, and would add up to the first part if second order were exact.", "Orbital moments are means over a site's atoms, projected on orthogonalised (Löwdin) atomic orbitals, in second variation, and positive where parallel to the atom's spin.", "The anisotropy field 2|K|/M would be 0.0002 T and the hardness 0.01, but no field, magnetic hardness or energy product is given as a value, since K's sign isn't settled.", "The dipolar part is summed over the spin density of the run without spin–orbit coupling. It leaves out each atom's field on itself, taking an atom to be all the points that lie nearest to it.", "In its projected form, r²SCAN sees the spin density only along the direction that is being tested, so a tilt of the spins away from that direction has no exchange field.", "The finest k-mesh has 864 points, with a smearing of 0.05 eV. The directions are compared by their free energies at that smearing. The PAW data and the cutoff, of 561 eV, are the defaults of the DFT code.", "The remaining notes are on the crystal's structure and ground state.", "The magnetic order is undecided, since the lowest states are too close to rank with confidence."]}, "run_times": {"this_property": ["r²SCAN single point (5 atoms, 108 k-points, spin-polarised): 7 s on 4 vCPUs (Intel Xeon).", "NumPy and SciPy, dipolar sum over the spin density: 2 s on 4 vCPUs (Intel Xeon).", "r²SCAN single point with force-theorem magnetic anisotropy, continued from the converged state (5 atoms, 108 k-points, 864-point k-mesh for the non-self-consistent bands, spin-polarised): 47 s on 4 vCPUs (Intel Xeon).", "Together these used 3.7 vCPU-minutes."]}}